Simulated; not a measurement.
{"reaction": "Pd(dmamp)2 → Pd(dmamp) + dmamp", "what": "Loss of dmamp from bis(1-dimethylamino-2-methyl-2-propoxo)palladium as a radical, in the gas", "ligands": {"dmamp": "1-dimethylamino-2-methyl-2-propoxo"}, "about": "Each species is calculated as one uncharged molecule in vacuum, in its lowest form found, whatever its form in a real solid, liquid or vapour. Molecules are chosen to fill series, and some have never been made.", "series": ["Loss of dmamp from M(dmamp)2 as a radical, in the gas", "Loss of X from PdX2 as a radical, in the gas"], "method": {"program": "The DFT code, in Gaussian basis sets, with all electrons and scalar relativity (X2C).", "structures": "Shapes, conformers and spins were searched with the learned potential OrbMol-v2. The lowest few of each spin were then relaxed in PBE0-D3(BJ), which also gave the harmonic vibrations. That used x2c-TZVPPall on C and H, and the energies' basis on other atoms.", "energies": "Single points on those structures, each with a search for lower electronic states, in x2c-TZVPPall (quadruple zeta from K on) with added diffuse functions, and with no counterpoise correction. Open shells are unrestricted, and so is a singlet where that lowers it. Each species has the spin that is lowest in ωB97M-V, which is the main method. ωB97M(2) is a double hybrid. Its second-order term can fail badly for a partly filled d shell, above all in the first row.", "thermal_terms": "An ideal gas at 1 bar, of rigid rotors with PBE0-D3(BJ)'s unscaled harmonic vibrations. The entropy of modes under about 100 cm⁻¹ is damped by Grimme's formula. Only one conformer counts, so entropies and free energies of floppy molecules are rough. All the methods share these terms, and the spin–orbit shift.", "charges_and_bond_orders": "Intrinsic charges and spin populations come from the DFT code's own form of intrinsic atomic orbitals, and bond orders are Wiberg–Mayer indices in similar orbitals.", "spin_orbit_coupling": "Its shift is that of self-consistent two-component PBE0, in a triple-zeta basis with spin–orbit core potentials on heavy atoms. A light degenerate radical has its first-order lowering instead, and a free F, Cl or Br atom has its hydride's shift plus that lowering (an atom's from the DFT code's built-in PBE atom)."}, "check_against_measurements": "This reaction counts as unchecked, as the check had too few cases like it. On 30 measured transition metals' bond enthalpies (nearly all to F, Cl or methyl, and none of them to Zr or Hf), ωB97M-V is off by a mean of 18 kJ/mol (4.8%), and passes the marks that were set beforehand.", "check_of_the_search": "Of 139 random reactions that were searched again, with 2.5 times the effort and other random starts, 0 of 263 species and 2 of 32 saddles came out over 4 kJ/mol lower. The largest fall in a barrier was 41 kJ/mol (13%). The reaction enthalpies moved by a mean of 0.1 kJ/mol (0.04%). That leaves out 1 whose repeat hadn't ended.", "doubts": ["Some of these results are doubtful; see the notes after them."], "products_less_reactants": {"enthalpy_at_298_K_kJ_per_mol": {"ωB97M-V": 399.2, "PBE0-D3(BJ)": 381.5, "r²SCAN-D4": 394.7, "ωB97M(2)": 440.6}, "agreement": "The 4 values agree on its sign. They span 59 kJ/mol, or 15% of ωB97M-V's.", "its_parts_kJ_per_mol": {"ωB97M-V electronic energy": 413.7, "spin–orbit shift": -0.2, "PBE0-D3(BJ) zero-point energy": -18.4, "heating to 298 K": 4.1}, "PBE0-D3(BJ)_entropy_at_298_K_J_per_mol_K": 257, "ωB97M-V_Gibbs_energy_at_1_bar_kJ_per_mol": {"298 K": 322, "500 K": 269, "700 K": 217}, "D3(BJ)_dispersion's_part_of_PBE0's_value_kJ_per_mol": 31.0}, "the_broken_bond_in_PBE0-D3(BJ)": {"ligand": "dmamp", "binds": "by 2 of its 2 possible donor atoms", "distances_Å": {"Pd–O": 1.983, "Pd–N": 2.053}, "sum_of_those_bonds'_orders": 0.84, "ligand's_intrinsic_charge_e": -0.37, "ligand's_Bader_charge_e": -0.4, "electronic_energy_to_part_the_unrelaxed_fragments_kJ_per_mol": 450, "their_relaxation_afterwards_kJ_per_mol": {"the rest": -14, "the ligand": -39}}, "ceilings_on_the_rate": {"method": "A rough ceiling, as no path was searched: the equilibrium constant, times the rate at which the two products would rejoin if every collision of hard spheres 5 Å across did so, and at most kT/h. A barrier to rejoining, a change of spin or the need to line up makes the real rate lower, perhaps by powers of ten. It's the forward rate alone, in the high-pressure limit, so a small molecule at a reactor's pressure can be far slower, and a surface far faster. The rates aren't checked against measurements, and an error of 10 kJ/mol changes one 8-fold at 300 °C. The methods share their entropies, whose error can be tenfold too, and isn't in the spread.", "200 °C": {"log10_of_the_rate_per_s": {"ωB97M-V": -20.9, "PBE0-D3(BJ)": -18.9, "r²SCAN-D4": -20.4, "ωB97M(2)": -25.4}, "spread_across_methods_in_powers_of_ten": 6.5, "in_ωB97M-V": {"set_by": "the products' parting", "ΔH_kJ_per_mol": 398, "log10_of_the_prefactor_of_exp(−ΔH/RT)_per_s": 23.1}}, "300 °C": {"log10_of_the_rate_per_s": {"ωB97M-V": -13.2, "PBE0-D3(BJ)": -11.6, "r²SCAN-D4": -12.8, "ωB97M(2)": -17.0}, "spread_across_methods_in_powers_of_ten": 5.4, "in_ωB97M-V": {"set_by": "the products' parting", "ΔH_kJ_per_mol": 398, "log10_of_the_prefactor_of_exp(−ΔH/RT)_per_s": 23.1}}, "400 °C": {"log10_of_the_rate_per_s": {"ωB97M-V": -7.8, "PBE0-D3(BJ)": -6.4, "r²SCAN-D4": -7.5, "ωB97M(2)": -11.0}, "spread_across_methods_in_powers_of_ten": 4.6, "in_ωB97M-V": {"set_by": "the products' parting", "ΔH_kJ_per_mol": 397, "log10_of_the_prefactor_of_exp(−ΔH/RT)_per_s": 23.0}}}, "species": [{"species": "Pd(dmamp)2", "name": "bis(1-dimethylamino-2-methyl-2-propoxo)palladium", "formula": "C12H28N2O2Pd", "spin": "singlet", "spins_tried": ["singlet", "triplet"], "starts_relaxed": {"by the learned potential": 38, "by DFT, until clearly higher": 4}, "in_PBE0-D3(BJ)": {"bonds_to_the_centre": [{"ligand": "dmamp", "count": 2, "binds": "by 2 of its 2 possible donor atoms", "distances_Å": {"Pd–O": 1.983, "Pd–N": 2.053}, "sum_of_those_bonds'_orders": 0.84, "ligand's_intrinsic_charge_e": -0.37}], "angles_degrees": {"N–Pd–N": [180], "N–Pd–O": [86, 94], "O–Pd–O": [177]}, "centre's_charge_e": {"intrinsic": 0.74, "Bader": 0.8}, "dipole_moment_D": 0.34, "highest_filled_level_eV": -5.26, "orbital_gap_eV": 4.89, "zero_point_energy_kJ_per_mol": 1056.3, "entropy_at_298_K_J_per_mol_K": 592, "strongest_harmonic_infrared_bands_[cm⁻¹,km/mol]": [[970, 116], [1232, 144], [3014, 207], [3029, 193], [3122, 156]], "atoms_Å": "Pd 0.000 0.000 0.000; O 1.765 0.868 -0.254; C 1.921 1.222 -1.591; C 3.015 2.280 -1.696; C 2.332 0.005 -2.427; C 0.605 1.854 -2.067; N -0.578 1.046 -1.670; C -1.009 0.124 -2.728; C -1.716 1.902 -1.319; H 2.752 3.151 -1.093; H 3.947 1.868 -1.306; H 3.183 2.600 -2.727; H 3.329 -0.314 -2.116; H 1.656 -0.833 -2.244; H 2.357 0.217 -3.499; H 0.515 2.813 -1.555; H 0.578 2.041 -3.148; H -1.380 0.693 -3.590; H -0.179 -0.498 -3.047; H -1.801 -0.508 -2.331; H -2.525 1.269 -0.957; H -1.422 2.589 -0.529; H -2.049 2.474 -2.194; O -1.790 -0.797 0.308; C -1.655 -1.986 1.018; C -1.240 -3.128 0.085; C -2.997 -2.334 1.654; C -0.644 -1.745 2.149; N 0.579 -1.052 1.666; C 1.087 -0.107 2.666; C 1.659 -1.987 1.332; H -2.057 -3.325 -0.612; H -1.016 -4.054 0.622; H -0.372 -2.842 -0.511; H -2.953 -3.263 2.229; H -3.743 -2.451 0.867; H -3.321 -1.525 2.311; H -1.125 -1.072 2.860; H -0.362 -2.661 2.683; H 1.929 0.433 2.235; H 1.407 -0.640 3.570; H 0.305 0.604 2.924; H 2.009 -2.494 2.240; H 1.308 -2.732 0.625; H 2.476 -1.423 0.883"}}, {"species": "Pd(dmamp)", "name": "(1-dimethylamino-2-methyl-2-propoxo)palladium", "formula": "C6H14NOPd", "spin": "doublet", "⟨S²⟩_in_ωB97M-V": 0.754, "spins_tried": ["doublet", "quartet"], "starts_relaxed": {"by the learned potential": 30, "by DFT, until clearly higher": 2}, "in_PBE0-D3(BJ)": {"bonds_to_the_centre": [{"ligand": "dmamp", "count": 1, "binds": "by 2 of its 2 possible donor atoms", "distances_Å": {"Pd–O": 2.02, "Pd–N": 2.206}, "sum_of_those_bonds'_orders": 0.92, "ligand's_intrinsic_charge_e": -0.43}], "angles_degrees": {"N–Pd–O": [85]}, "centre's_charge_e": {"intrinsic": 0.43, "Bader": 0.43}, "centre's_intrinsic_spin_population": 0.69, "dipole_moment_D": 4.45, "highest_filled_level_eV": -5.31, "orbital_gap_eV": 3.76, "zero_point_energy_kJ_per_mol": 523.8, "entropy_at_298_K_J_per_mol_K": 439, "strongest_harmonic_infrared_bands_[cm⁻¹,km/mol]": [[1232, 57], [2990, 108], [3003, 73], [3106, 41], [3117, 52]], "atoms_Å": "Pd 0.000 0.000 0.000; O -1.015 -0.100 1.743; C -0.776 1.062 2.460; C -1.875 1.216 3.511; C 0.579 0.991 3.172; C -0.893 2.276 1.515; N -0.062 2.186 0.291; C 1.251 2.799 0.482; C -0.731 2.855 -0.821; H -2.853 1.254 3.028; H -1.741 2.116 4.117; H -1.858 0.348 4.171; H 0.536 0.201 3.924; H 1.366 0.715 2.467; H 0.849 1.928 3.667; H -0.679 3.222 2.031; H -1.932 2.298 1.186; H 1.147 3.874 0.690; H 1.772 2.333 1.312; H 1.848 2.675 -0.422; H -1.694 2.384 -1.009; H -0.117 2.775 -1.719; H -0.892 3.921 -0.603"}}, {"species": "dmamp", "name": "1-dimethylamino-2-methyl-2-propoxyl radical", "formula": "C6H14NO", "smiles": "CN(C)CC(C)(C)[O]", "spin": "doublet", "⟨S²⟩_in_ωB97M-V": 0.758}], "notes_on_the_results": {"doubts": ["The reaction energy by ωB97M(2) lies 41 kJ/mol outside the range of ωB97M-V, PBE0-D3(BJ) and r²SCAN-D4. Either side may be wrong, as where one determinant describes a species badly."]}, "run_times": ["search over shapes, conformers and spins, with the learned potential OrbMol-v2, 3 runs (22 to 45 atoms): 70 to 587 s each on 4 vCPUs (AMD EPYC).", "PBE0-D3(BJ) relaxations and vibrations, in the DFT code (45 atoms): 2,033 s on 16 vCPUs (AMD EPYC).", "single points in four functionals, with PBE0's charges and bond orders, in the DFT code (45 atoms): 1,244 s on 16 vCPUs (AMD EPYC).", "PBE0-D3(BJ) relaxations and vibrations, in the DFT code, 2 runs (22 to 23 atoms): 129 to 704 s each on 8 vCPUs (AMD EPYC).", "single points in four functionals, with PBE0's charges and bond orders, in the DFT code, 2 runs (22 to 23 atoms): 93 to 538 s each on 8 vCPUs (AMD EPYC).", "PBE0 single points without and with spin–orbit coupling, in the DFT code (45 atoms): 64 s on 16 vCPUs (AMD EPYC).", "PBE0 single points without and with spin–orbit coupling, in the DFT code, 2 runs (22 to 23 atoms): 184 to 198 s each on 8 vCPUs (AMD EPYC, Intel Xeon).", "PBE0-D3(BJ) single points of the two unrelaxed fragments, in the DFT code (23 atoms): 33 s on 16 vCPUs (AMD EPYC)."]}